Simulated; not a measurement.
{"formula": "YZr4O9", "space_group": "P1", "property": "quasiparticle band gap", "method": {"name": "G₀W₀ from r²SCAN, without phonons or spin–orbit coupling, but for the values that name the coupling", "program": "VASP 6.6.1", "known_error": "We have no test on such magnets, and in our tests on 16 magnetic insulators of 3d metals, G₀W₀ from r²SCAN missed the measured gap, mostly an optical one, by 0.35 eV on average and by 1.1 at worst, and was usually too narrow. Our tests of G₀W₀ on magnets broadened the response by 0.4 eV, and not by 0.1 as here, and didn't use VASP's spectral method."}, "notes": ["The least direct gap is taken within one spin.", "VASP gives the quasiparticle levels, in the ground state's magnetic order, and our own scripts extrapolate them in k-points and basis and interpolate them between k-points.", "Coordinates of k are in the reciprocal axes of the conventional cell.", "The remaining notes are on the crystal's structure and ground state.", "r²SCAN can choose the wrong magnetic order, or give one to a crystal that really has none."], "caution": "The crystal's structure or ground state is in some doubt; see the notes after the results.", "structure": {"cell": {"a": 5.193, "b": 6.144, "c": 6.252, "alpha": 80.55, "beta": 69.04, "gamma": 67.4}, "sites": [["Y", "1a", 0, 0, 0], ["Zr", "1a", 0.2536, 0.4237, 0.2126], ["Zr", "1a", 0.3607, 0.8475, 0.4292], ["Zr", "1a", 0.6423, 0.2449, 0.5503], ["Zr", "1a", 0.7587, 0.6566, 0.7957], ["O", "1a", 0.0544, 0.1662, 0.2788], ["O", "1a", 0.2235, 0.4902, 0.548], ["O", "1a", 0.3895, 0.7348, 0.1248], ["O", "1a", 0.4248, 0.9717, 0.7242], ["O", "1a", 0.5731, 0.0855, 0.2925], ["O", "1a", 0.6477, 0.3435, 0.8847], ["O", "1a", 0.7289, 0.5792, 0.4826], ["O", "1a", 0.9488, 0.935, 0.6652], ["O", "1a", 0.9968, 0.6279, 0.0086]], "relaxed_in": "r²SCAN", "starting_structure": "a calculated one from the Materials Project"}, "values": {"band_gap_eV": 0.98, "gap_type": null, "valence_top_at": "zone-boundary point k = (0, 0, 0.5)", "conduction_bottom_at": "Γ", "least_direct_gap_eV": 1.09, "least_direct_gap_at": "zone-boundary point k = (0.5, 0, 0.5)", "numerical_error_eV": 0.07, "band_gap_with_spin_orbit_eV": 0.98, "band_gap_in_r²SCAN_eV": 0.36, "distance_between_the_two_spins'_valence_tops_eV": 4.56, "distance_between_the_two_spins'_conduction_bottoms_eV": 0.0, "quasiparticle_weight_at_valence_top": 0.67, "quasiparticle_weight_at_conduction_bottom": 0.7}, "ground_state": {"method": "r²SCAN", "program": "our DFT code", "energy_above_hull_meV_per_atom": 83, "band_gap_eV": 0.37, "magnetic_order": "ferromagnetic", "kind_of_order_is_decided_in_this_method": false}, "notes_on_the_results": {"notes": ["The valence top is in the majority spin, and the conduction bottom in the other.", "The valence top of the majority spin lies 4.56 eV above the other spin's, and the two spins' conduction bottoms are level. So either spin may have the conduction bottom, whichever is named here.", "By their charge within the atoms' spheres, the states at the top are 46% Zr d and 12% O p, and those at the bottom 45% Zr d. In these runs r²SCAN's own gap is 0.36 eV, and these two states lie 0.44 eV apart in it. The electrons' permittivity ε∞, in the RPA on r²SCAN's orbitals, is 6.6 on the finest mesh, and 7.4 on the one before. The quasiparticles' weights Z are 0.67 at the top and 0.70 at the bottom.", "Convergence: meshes of 8 and 12 k-points, with the screening and the empty bands cut off at 100 eV, put the two edge states 0.93 eV apart. Extrapolating the mesh changes that by +0.03 eV, and extrapolating the basis by +0.03 eV. These steps are numerical, and only their sum is G₀W₀'s gap. The basis's effect was found on a coarse mesh, with cutoffs of up to 340 eV, and carried to these states by a fit on their orbitals. The gap's numerical error is about ±0.07 eV, mostly from the k-mesh.", "With spin–orbit coupling and the spins along c, the gap is 0.98 eV. The shifts are those of like states in self-consistent r²SCAN, at the edges' k-points and others near them in energy. That run starts from the collinear filling of the orbitals, and tries no other.", "The main G₀W₀ runs broaden the response by 0.1 eV, on 512 frequencies, and find the self-energy by VASP's spectral method, with their GW step on an unpatched build. Those for the basis's effect, of which only the differences are used, broaden it by 0.4 eV, on 128, without that method. The numerical error has no term for either broadening, which can leave the gap too wide where the starting gap is narrow.", "The numerical error leaves out that of the integral over frequency in the basis's runs, which is least accurate for empty d levels.", "The remaining notes are on the crystal's structure and ground state.", "The magnetic order is undecided, since the lowest states are too close to rank with confidence.", "The gap depends on the order: in r²SCAN and on the same k-points, another state, with opposed spins and no net moment, has a gap that is 0.12 eV wider."]}, "run_times": {"this_property": ["Our DFT code, r²SCAN single point with band energies (14 atoms, 252 k-points, bands at 4 k-points, spin-polarised): 34 s on 16 vCPUs (Intel Xeon)."]}}